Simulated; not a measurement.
{"material": "amorphous Ca₀.₆Hf₀.₄O₁.₄ on InAs", "family": "amorphous insulators on silicon, germanium and other cubic channels", "design": {"channel": "InAs", "host": "Ca", "guest": "Hf", "share": 0.4, "nitrogen": 0}, "what": "one periodic stack of amorphous Ca₀.₆Hf₀.₄O₁.₄ and InAs(001), with two interfaces", "formula": "Ca39Hf26In48As40O103", "method": "A stack is periodic, with two abrupt interfaces on InAs(001), and has no native oxide, interlayer, hydrogen or fixed charge. Both of the channel's faces end in In. The insulator has just enough extra anions to take the electrons of the faces' cut bonds. The insulator was melted and quenched between the faces by the learned potential PET-MAD, with every mass set to 25 u, under restraints that keep the channel whole, its back bonds free of anions, the anions apart and the film unpolarised. Then r²SCAN relaxed it for up to about eight steps at one k-point, with the channel's inner planes held, and lined up the two sides by the potentials at their atoms. The insulator's edges are medians over 6 cells of the glass alone, which PET-MAD quenched and r²SCAN relaxed. They are from PBE0 with 1/ε∞ of exact exchange, in one snapshot of PET-MAD's zero-point and 300 K vibrations. The channel's edges are HSE06's at r²SCAN's lattice, with the valence edge raised as spin–orbit coupling raises r²SCAN's. The code is our DFT code, but for the channel's lattice and spin–orbit shift and the glass's ε∞, which are VASP's.", "check_against_measurements": {"summary": "This method failed its check, against internal photoemission from one group on 12 channels and photoemission from seven groups on silicon. Between channels, a change in the insulator's conduction edge over the channel's valence edge was 0.68 eV off (root mean square), where 0.5 was allowed and predicting no change gives 0.70. A change of insulator was 0.69 eV off for electrons, against 0.64, and 0.87 for holes, against 0.92. Without silica, both were about twice as far off as predicting no change. Against internal photoemission, the conduction edges of insulators other than silica lay 0.5 eV too low on silicon, on average, and 0.5 eV too high on germanium. Barriers for holes were 0.7 eV too high on average, and Al₂O₃'s and HfO₂'s on silicon 0.9 to 2.3 eV too high. Nine of the alloy channels weren't compared, SiGe among them. The channel's gap, which the barrier for electrons subtracts, is unchecked, as are the density, the permittivity and the bonds.", "properties": {}}, "caveats": ["The potential feels no long-range field, and it sets where the ions near the interface end up, and so the interface's dipole. Melting eight pairs again in r²SCAN moved their mean barriers by up to 0.7 eV, and the standard errors leave that out.", "A stack has a gap if r²SCAN gives it over 0.3 eV at its one k-point. The others are averaged in, and the mean is unsound if they are the majority.", "By our own rule, a cell is partly crystallised if its cations' strongest Bragg peak is over half a perfect crystal's. Glassy ones have 0.15 to 0.4 of it, and some lie between.", "The hybrid's gaps of these glasses can miss those of real films by about 2 eV either way. Silica's is 9.9 eV against a measured 8.9 (Afanas'ev and Stesmans, 2000)."], "this_stack": {"electron_barrier_ev": 3.631, "hole_barrier_ev": 2.086, "r2scan_gap_at_one_k_point_ev": 1.096}, "mean_of_all_stacks": {"electron_barrier_ev": 3.398, "hole_barrier_ev": 2.322, "percent_with_a_gap": 100.0}, "partly_crystallised": false, "strongest_bragg_peak_of_the_cations": 0.169, "mean_atom_of_the_channel_faces": {"bonds_to_insulator_anions": 2.125, "bonds_to_insulator_cations": 0.062, "bonds_along_the_face": 0.0, "share_with_under_four_bonds": 0.062}, "largest_force_left_ev_angstrom": 0.222, "quench_ps": 14.4, "structure_from_learned_potential": {"lattice_angstrom": [[12.219, 0.0, 0.0], [0.0, 12.219, 0.0], [0.0, 0.0, 34.119]], "sites_fractional": [["In", 0.0148, 0.9997, 0.4446], ["In", 0.2917, 0.3188, 0.4476], ["In", 0.0106, 0.478, 0.4396], ["In", 0.2636, 0.7934, 0.4492], ["In", 0.5101, 0.9608, 0.4524], ["In", 0.8026, 0.262, 0.4607], ["In", 0.5008, 0.5208, 0.4291], ["In", 0.7375, 0.6999, 0.4469], ["As", 0.1426, 0.3706, 0.3961], ["As", 0.3861, 0.1253, 0.415], ["As", 0.1308, 0.8799, 0.3976], ["As", 0.3597, 0.6483, 0.3994], ["As", 0.6451, 0.3685, 0.4082], ["As", 0.877, 0.1259, 0.4054], ["As", 0.6381, 0.858, 0.4026], ["As", 0.8831, 0.6136, 0.3996], ["In", 0.9978, 0.2452, 0.357], ["In", 0.2624, 0.0131, 0.3593], ["In", 0.0009, 0.7503, 0.3564], ["In", 0.2549, 0.5083, 0.3545], ["In", 0.5061, 0.2467, 0.3629], ["In", 0.7508, 0.0, 0.3589], ["In", 0.5038, 0.7553, 0.356], ["In", 0.7496, 0.4958, 0.357], ["As", 0.125, 0.125, 0.3134], ["As", 0.375, 0.375, 0.3134], ["As", 0.125, 0.625, 0.3134], ["As", 0.375, 0.875, 0.3134], ["As", 0.625, 0.125, 0.3134], ["As", 0.875, 0.375, 0.3134], ["As", 0.625, 0.625, 0.3134], ["As", 0.875, 0.875, 0.3134], ["In", 0.0, 0.0, 0.2686], ["In", 0.25, 0.25, 0.2686], ["In", 0.0, 0.5, 0.2686], ["In", 0.25, 0.75, 0.2686], ["In", 0.5, 0.0, 0.2686], ["In", 0.75, 0.25, 0.2686], ["In", 0.5, 0.5, 0.2686], ["In", 0.75, 0.75, 0.2686], ["As", 0.125, 0.375, 0.2238], ["As", 0.375, 0.125, 0.2238], ["As", 0.125, 0.875, 0.2238], ["As", 0.375, 0.625, 0.2238], ["As", 0.625, 0.375, 0.2238], ["As", 0.875, 0.125, 0.2238], ["As", 0.625, 0.875, 0.2238], ["As", 0.875, 0.625, 0.2238], ["In", 0.0, 0.25, 0.1791], ["In", 0.25, 0.0, 0.1791], ["In", 0.0, 0.75, 0.1791], ["In", 0.25, 0.5, 0.1791], ["In", 0.5, 0.25, 0.1791], ["In", 0.75, 0.0, 0.1791], ["In", 0.5, 0.75, 0.1791], ["In", 0.75, 0.5, 0.1791], ["As", 0.125, 0.125, 0.1343], ["As", 0.375, 0.375, 0.1343], ["As", 0.125, 0.625, 0.1343], ["As", 0.375, 0.875, 0.1343], ["As", 0.625, 0.125, 0.1343], ["As", 0.875, 0.375, 0.1343], ["As", 0.625, 0.625, 0.1343], ["As", 0.875, 0.875, 0.1343], ["In", 0.0008, 0.0004, 0.0868], ["In", 0.2463, 0.2522, 0.0888], ["In", 0.0051, 0.4957, 0.0883], ["In", 0.2478, 0.7536, 0.0872], ["In", 0.4986, 0.9991, 0.0933], ["In", 0.7576, 0.2456, 0.0902], ["In", 0.5004, 0.5003, 0.0888], ["In", 0.7549, 0.7446, 0.09], ["As", 0.1237, 0.3693, 0.0392], ["As", 0.3756, 0.1185, 0.0481], ["As", 0.127, 0.8806, 0.0381], ["As", 0.378, 0.6262, 0.0419], ["As", 0.6312, 0.3711, 0.0463], ["As", 0.8844, 0.1355, 0.0405], ["As", 0.6163, 0.8699, 0.0499], ["As", 0.8872, 0.6306, 0.0424], ["In", 0.9942, 0.2661, 0.9834], ["In", 0.2765, 0.9939, 0.9955], ["In", 0.03, 0.7324, 0.9923], ["In", 0.2401, 0.5164, 0.9979], ["In", 0.522, 0.2212, 0.007], ["In", 0.7287, 0.0136, 0.0113], ["In", 0.4808, 0.7766, 0.9994], ["In", 0.7748, 0.4807, 0.0057], ["Ca", 0.9727, 0.4447, 0.7289], ["O", 0.1196, 0.2893, 0.9401], ["Ca", 0.2014, 0.4063, 0.6476], ["O", 0.9991, 0.912, 0.7793], ["Ca", 0.3993, 0.2986, 0.8355], ["O", 0.6003, 0.6123, 0.4697], ["O", 0.6645, 0.9941, 0.5824], ["O", 0.1227, 0.7196, 0.8873], ["Ca", 0.8194, 0.7517, 0.5672], ["O", 0.2268, 0.0313, 0.6441], ["O", 0.6499, 0.2765, 0.728], ["O", 0.4154, 0.9446, 0.8903], ["O", 0.7637, 0.2114, 0.8075], ["O", 0.8803, 0.5887, 0.58], ["O", 0.3767, 0.0397, 0.5644], ["O", 0.8322, 0.8466, 0.7259], ["O", 0.9496, 0.6944, 0.8276], ["O", 0.2694, 0.6215, 0.5662], ["O", 0.7483, 0.9155, 0.9638], ["O", 0.6456, 0.0025, 0.7993], ["Hf", 0.8195, 0.4634, 0.914], ["Hf", 0.3156, 0.0763, 0.8868], ["Ca", 0.944, 0.1936, 0.7821], ["O", 0.126, 0.709, 0.7751], ["Hf", 0.18, 0.7042, 0.8332], ["O", 0.4982, 0.4378, 0.8627], ["O", 0.269, 0.304, 0.7871], ["Ca", 0.3126, 0.8577, 0.5469], ["O", 0.5491, 0.7669, 0.9439], ["O", 0.3668, 0.4579, 0.6204], ["O", 0.1539, 0.2289, 0.6357], ["O", 0.6473, 0.6823, 0.5677], ["Hf", 0.2909, 0.2841, 0.944], ["Hf", 0.1429, 0.3931, 0.8089], ["O", 0.956, 0.9084, 0.8679], ["O", 0.8892, 0.364, 0.6073], ["O", 0.0968, 0.5011, 0.5872], ["O", 0.5744, 0.4006, 0.6342], ["O", 0.4185, 0.4144, 0.4677], ["Ca", 0.7586, 0.2574, 0.5731], ["Hf", 0.9992, 0.741, 0.4922], ["Ca", 0.7282, 0.4107, 0.6783], ["O", 0.0516, 0.6888, 0.6366], ["Hf", 0.2948, 0.3989, 0.7367], ["Hf", 0.4617, 0.4969, 0.67], ["Ca", 0.2697, 0.134, 0.5123], ["O", 0.1064, 0.0743, 0.4861], ["O", 0.4144, 0.4678, 0.774], ["O", 0.9312, 0.3654, 0.4764], ["O", 0.491, 0.6371, 0.6384], ["O", 0.9411, 0.1579, 0.9372], ["Hf", 0.6966, 0.9199, 0.7498], ["Hf", 0.4225, 0.6078, 0.5858], ["O", 0.3912, 0.8618, 0.4805], ["Ca", 0.89, 0.7409, 0.6724], ["Ca", 0.7796, 0.1625, 0.6981], ["Hf", 0.9514, 0.5062, 0.625], ["Hf", 0.1834, 0.1308, 0.6902], ["O", 0.142, 0.3131, 0.8597], ["O", 0.1978, 0.303, 0.498], ["Hf", 0.7218, 0.6904, 0.8403], ["O", 0.4779, 0.4749, 0.5569], ["O", 0.3751, 0.0998, 0.8337], ["Ca", 0.7012, 0.5302, 0.5954], ["O", 0.3171, 0.2811, 0.5699], ["Ca", 0.1417, 0.8657, 0.657], ["O", 0.1408, 0.5354, 0.8389], ["O", 0.8021, 0.1377, 0.6323], ["O", 0.1825, 0.8733, 0.8222], ["O", 0.9419, 0.5777, 0.9018], ["Hf", 0.9588, 0.7473, 0.8874], ["O", 0.426, 0.188, 0.6275], ["O", 0.9578, 0.1276, 0.8478], ["Ca", 0.0303, 0.2213, 0.5131], ["O", 0.1477, 0.1098, 0.5606], ["Hf", 0.0699, 0.9945, 0.8325], ["O", 0.3497, 0.2398, 0.8943], ["O", 0.7195, 0.5491, 0.9522], ["O", 0.8674, 0.3792, 0.9669], ["Ca", 0.7363, 0.7382, 0.9497], ["Ca", 0.3813, 0.7794, 0.912], ["O", 0.57, 0.7297, 0.8401], ["O", 0.7659, 0.7707, 0.7906], ["Ca", 0.5631, 0.7595, 0.5166], ["O", 0.6922, 0.3567, 0.906], ["O", 0.2591, 0.7903, 0.706], ["Hf", 0.556, 0.4087, 0.7537], ["O", 0.5708, 0.2203, 0.571], ["O", 0.1589, 0.802, 0.4967], ["O", 0.7324, 0.0549, 0.898], ["O", 0.8353, 0.055, 0.7474], ["Ca", 0.937, 0.5105, 0.8355], ["O", 0.9345, 0.8946, 0.4829], ["O", 0.0125, 0.1298, 0.7009], ["O", 0.503, 0.9692, 0.6415], ["O", 0.2889, 0.1093, 0.9502], ["Hf", 0.1875, 0.8578, 0.7538], ["O", 0.8163, 0.5581, 0.6551], ["Ca", 0.1556, 0.6297, 0.7094], ["Ca", 0.4353, 0.8871, 0.8234], ["Ca", 0.8817, 0.5051, 0.5235], ["O", 0.1747, 0.8325, 0.5888], ["O", 0.6399, 0.5147, 0.7873], ["Ca", 0.7698, 0.0001, 0.5204], ["O", 0.3372, 0.7082, 0.8443], ["O", 0.1611, 0.4798, 0.7549], ["O", 0.9435, 0.7926, 0.9448], ["O", 0.9233, 0.355, 0.8848], ["O", 0.6226, 0.0569, 0.7237], ["O", 0.8885, 0.6152, 0.742], ["Ca", 0.4668, 0.5808, 0.8247], ["Hf", 0.9388, 0.7512, 0.7692], ["O", 0.1554, 0.068, 0.878], ["O", 0.9902, 0.3724, 0.7924], ["O", 0.7624, 0.5331, 0.8583], ["O", 0.8279, 0.1772, 0.5129], ["Ca", 0.89, 0.9759, 0.9276], ["O", 0.032, 0.7977, 0.7158], ["Hf", 0.6453, 0.1611, 0.7754], ["O", 0.5433, 0.2757, 0.7949], ["O", 0.1253, 0.6107, 0.9696], ["Ca", 0.5974, 0.9681, 0.9278], ["O", 0.336, 0.1032, 0.7138], ["O", 0.8327, 0.6911, 0.4974], ["O", 0.3378, 0.9166, 0.7676], ["Hf", 0.115, 0.6774, 0.5842], ["O", 0.6268, 0.1191, 0.9759], ["O", 0.6217, 0.9253, 0.4951], ["Hf", 0.2561, 0.1414, 0.6021], ["Ca", 0.1236, 0.5187, 0.9102], ["O", 0.1402, 0.981, 0.7178], ["Ca", 0.9644, 0.2396, 0.6489], ["Ca", 0.4217, 0.9056, 0.7076], ["Ca", 0.2847, 0.1075, 0.7782], ["O", 0.1075, 0.1002, 0.7908], ["O", 0.8704, 0.3197, 0.6987], ["Hf", 0.816, 0.9756, 0.6191], ["O", 0.9375, 0.944, 0.6602], ["O", 0.4477, 0.7614, 0.5677], ["O", 0.7649, 0.8217, 0.6289], ["O", 0.211, 0.2918, 0.7049], ["O", 0.5875, 0.8171, 0.7306], ["Ca", 0.6668, 0.3772, 0.8403], ["O", 0.4416, 0.3136, 0.9664], ["O", 0.0037, 0.7491, 0.5485], ["Ca", 0.2356, 0.4354, 0.5461], ["O", 0.3089, 0.52, 0.6931], ["O", 0.352, 0.8594, 0.9721], ["O", 0.7278, 0.4181, 0.5405], ["Ca", 0.0616, 0.9446, 0.5462], ["O", 0.2839, 0.4532, 0.9421], ["Ca", 0.755, 0.2041, 0.9333], ["Ca", 0.4867, 0.1751, 0.6913], ["Ca", 0.7955, 0.0336, 0.8406], ["Hf", 0.5167, 0.0642, 0.5954], ["Hf", 0.4648, 0.3285, 0.5944], ["Ca", 0.5333, 0.4353, 0.9255], ["Hf", 0.9664, 0.9709, 0.72], ["Ca", 0.5839, 0.8027, 0.6184], ["O", 0.5931, 0.5174, 0.7078], ["Hf", 0.0274, 0.2271, 0.8883], ["O", 0.0419, 0.5827, 0.485], ["O", 0.4446, 0.3553, 0.7072], ["O", 0.0532, 0.4823, 0.6717], ["O", 0.8898, 0.9532, 0.5693], ["Ca", 0.583, 0.4451, 0.5065], ["O", 0.7831, 0.764, 0.8858], ["Ca", 0.6917, 0.6509, 0.7411]]}, "structure_after_r2scan": {"lattice_angstrom": [[12.219, 0.0, 0.0], [0.0, 12.219, 0.0], [0.0, 0.0, 34.119]], "sites_fractional": [["In", 0.0003, 0.0053, 0.4437], ["In", 0.2924, 0.3137, 0.4479], ["In", 0.0076, 0.4784, 0.4391], ["In", 0.2505, 0.8, 0.4532], ["In", 0.508, 0.957, 0.4548], ["In", 0.7948, 0.2933, 0.4798], ["In", 0.4919, 0.5256, 0.4273], ["In", 0.7285, 0.6989, 0.4489], ["As", 0.1414, 0.3671, 0.397], ["As", 0.3882, 0.1232, 0.4153], ["As", 0.1225, 0.8814, 0.399], ["As", 0.3493, 0.6555, 0.4004], ["As", 0.6378, 0.3732, 0.41], ["As", 0.8606, 0.1423, 0.4109], ["As", 0.6367, 0.8596, 0.4035], ["As", 0.8748, 0.6121, 0.4005], ["In", 0.9925, 0.2412, 0.3593], ["In", 0.2599, 0.0105, 0.3603], ["In", 0.9976, 0.7467, 0.3575], ["In", 0.2525, 0.5066, 0.3556], ["In", 0.5073, 0.2489, 0.3632], ["In", 0.7545, 0.0053, 0.361], ["In", 0.5018, 0.7544, 0.3569], ["In", 0.7449, 0.4917, 0.3574], ["As", 0.125, 0.125, 0.3134], ["As", 0.375, 0.375, 0.3134], ["As", 0.125, 0.625, 0.3134], ["As", 0.375, 0.875, 0.3134], ["As", 0.625, 0.125, 0.3134], ["As", 0.875, 0.375, 0.3134], ["As", 0.625, 0.625, 0.3134], ["As", 0.875, 0.875, 0.3134], ["In", 0.0, 0.0, 0.2686], ["In", 0.25, 0.25, 0.2686], ["In", 0.0, 0.5, 0.2686], ["In", 0.25, 0.75, 0.2686], ["In", 0.5, 0.0, 0.2686], ["In", 0.75, 0.25, 0.2686], ["In", 0.5, 0.5, 0.2686], ["In", 0.75, 0.75, 0.2686], ["As", 0.125, 0.375, 0.2238], ["As", 0.375, 0.125, 0.2238], ["As", 0.125, 0.875, 0.2238], ["As", 0.375, 0.625, 0.2238], ["As", 0.625, 0.375, 0.2238], ["As", 0.875, 0.125, 0.2238], ["As", 0.625, 0.875, 0.2238], ["As", 0.875, 0.625, 0.2238], ["In", 0.0, 0.25, 0.1791], ["In", 0.25, 0.0, 0.1791], ["In", 0.0, 0.75, 0.1791], ["In", 0.25, 0.5, 0.1791], ["In", 0.5, 0.25, 0.1791], ["In", 0.75, 0.0, 0.1791], ["In", 0.5, 0.75, 0.1791], ["In", 0.75, 0.5, 0.1791], ["As", 0.125, 0.125, 0.1343], ["As", 0.375, 0.375, 0.1343], ["As", 0.125, 0.625, 0.1343], ["As", 0.375, 0.875, 0.1343], ["As", 0.625, 0.125, 0.1343], ["As", 0.875, 0.375, 0.1343], ["As", 0.625, 0.625, 0.1343], ["As", 0.875, 0.875, 0.1343], ["In", 0.9998, 0.0011, 0.0862], ["In", 0.2434, 0.2547, 0.0882], ["In", 0.0029, 0.498, 0.0878], ["In", 0.2466, 0.7545, 0.0863], ["In", 0.4961, 0.0014, 0.0925], ["In", 0.7557, 0.2473, 0.0896], ["In", 0.4976, 0.5024, 0.0886], ["In", 0.7512, 0.7483, 0.0894], ["As", 0.1163, 0.3681, 0.0393], ["As", 0.3729, 0.1217, 0.0476], ["As", 0.1278, 0.8839, 0.0374], ["As", 0.3732, 0.6252, 0.0411], ["As", 0.6285, 0.3744, 0.0468], ["As", 0.8815, 0.1353, 0.0406], ["As", 0.611, 0.8703, 0.0492], ["As", 0.884, 0.6341, 0.0433], ["In", 0.9843, 0.2667, 0.9826], ["In", 0.2788, 0.9972, 0.9934], ["In", 0.0219, 0.7384, 0.9922], ["In", 0.2284, 0.5173, 0.998], ["In", 0.5155, 0.2298, 0.0062], ["In", 0.7203, 0.0197, 0.0111], ["In", 0.4754, 0.7755, 0.9979], ["In", 0.772, 0.4843, 0.0059], ["Ca", 0.9607, 0.4519, 0.7275], ["O", 0.1124, 0.2839, 0.9413], ["Ca", 0.2029, 0.3899, 0.6473], ["O", 0.9974, 0.9131, 0.7777], ["Ca", 0.3888, 0.3195, 0.8361], ["O", 0.587, 0.6158, 0.4704], ["O", 0.6746, 0.0318, 0.5807], ["O", 0.1105, 0.7239, 0.8909], ["Ca", 0.792, 0.7397, 0.5664], ["O", 0.2312, 0.0262, 0.6446], ["O", 0.6291, 0.2747, 0.7295], ["O", 0.4214, 0.958, 0.8902], ["O", 0.7584, 0.1985, 0.8015], ["O", 0.8402, 0.5793, 0.584], ["O", 0.374, 0.0457, 0.5635], ["O", 0.8254, 0.8248, 0.7275], ["O", 0.9595, 0.7142, 0.8285], ["O", 0.2689, 0.6137, 0.5682], ["O", 0.7352, 0.9217, 0.9636], ["O", 0.6304, 0.0011, 0.8014], ["Hf", 0.812, 0.4723, 0.9128], ["Hf", 0.3167, 0.0858, 0.8861], ["Ca", 0.9373, 0.1974, 0.7747], ["O", 0.128, 0.7177, 0.7753], ["Hf", 0.1639, 0.71, 0.8357], ["O", 0.4859, 0.4574, 0.8644], ["O", 0.2559, 0.3111, 0.789], ["Ca", 0.3026, 0.8641, 0.5512], ["O", 0.5462, 0.7541, 0.9442], ["O", 0.3657, 0.4677, 0.6222], ["O", 0.1424, 0.215, 0.6379], ["O", 0.6078, 0.6546, 0.5693], ["Hf", 0.2823, 0.2911, 0.9431], ["Hf", 0.1263, 0.3999, 0.8096], ["O", 0.9496, 0.919, 0.8689], ["O", 0.8318, 0.3759, 0.6181], ["O", 0.0618, 0.5014, 0.5747], ["O", 0.5647, 0.4021, 0.6368], ["O", 0.4108, 0.4206, 0.4675], ["Ca", 0.7518, 0.2273, 0.5787], ["Hf", 0.9896, 0.744, 0.4933], ["Ca", 0.7264, 0.4093, 0.6782], ["O", 0.043, 0.66, 0.635], ["Hf", 0.284, 0.4009, 0.7379], ["Hf", 0.4549, 0.5024, 0.6721], ["Ca", 0.2656, 0.1139, 0.5084], ["O", 0.1017, 0.0677, 0.4852], ["O", 0.4031, 0.47, 0.7755], ["O", 0.9471, 0.3707, 0.4818], ["O", 0.4785, 0.6443, 0.6419], ["O", 0.9314, 0.1599, 0.9365], ["Hf", 0.694, 0.9156, 0.752], ["Hf", 0.432, 0.6096, 0.5869], ["O", 0.381, 0.8675, 0.4838], ["Ca", 0.8863, 0.7481, 0.6691], ["Ca", 0.7607, 0.1567, 0.7006], ["Hf", 0.9338, 0.509, 0.6276], ["Hf", 0.1791, 0.1252, 0.6906], ["O", 0.1305, 0.3258, 0.8618], ["O", 0.2091, 0.2901, 0.4998], ["Hf", 0.6986, 0.7046, 0.8427], ["O", 0.4808, 0.4658, 0.5582], ["O", 0.3826, 0.1115, 0.8334], ["Ca", 0.6841, 0.4902, 0.586], ["O", 0.2938, 0.2961, 0.5809], ["Ca", 0.1485, 0.8628, 0.6587], ["O", 0.117, 0.5431, 0.8374], ["O", 0.8066, 0.1348, 0.6364], ["O", 0.1745, 0.8776, 0.8243], ["O", 0.9298, 0.5869, 0.9011], ["Hf", 0.9497, 0.7563, 0.8877], ["O", 0.4219, 0.1862, 0.628], ["O", 0.9544, 0.1351, 0.8458], ["Ca", 0.035, 0.2167, 0.5129], ["O", 0.1476, 0.1006, 0.5598], ["Hf", 0.0649, 0.0022, 0.833], ["O", 0.3453, 0.2497, 0.8938], ["O", 0.7169, 0.5552, 0.9539], ["O", 0.86, 0.3827, 0.9673], ["Ca", 0.7318, 0.7428, 0.9502], ["Ca", 0.3989, 0.7798, 0.9037], ["O", 0.547, 0.7472, 0.8475], ["O", 0.7481, 0.7857, 0.7947], ["Ca", 0.5401, 0.7566, 0.5171], ["O", 0.6783, 0.37, 0.9063], ["O", 0.2643, 0.7984, 0.711], ["Hf", 0.5467, 0.4147, 0.7548], ["O", 0.5637, 0.2325, 0.5721], ["O", 0.149, 0.8069, 0.5022], ["O", 0.7244, 0.0634, 0.8967], ["O", 0.8258, 0.0361, 0.7436], ["Ca", 0.9167, 0.5321, 0.826], ["O", 0.927, 0.8974, 0.4841], ["O", 0.0072, 0.1266, 0.7041], ["O", 0.5102, 0.9754, 0.6396], ["O", 0.2904, 0.1151, 0.9493], ["Hf", 0.1895, 0.8702, 0.7583], ["O", 0.8404, 0.562, 0.6721], ["Ca", 0.1668, 0.6412, 0.7154], ["Ca", 0.4598, 0.9309, 0.8234], ["Ca", 0.9116, 0.5123, 0.5286], ["O", 0.1609, 0.8267, 0.5909], ["O", 0.6237, 0.5279, 0.7887], ["Ca", 0.7733, 0.9977, 0.5187], ["O", 0.3165, 0.6924, 0.8496], ["O", 0.1473, 0.4822, 0.7536], ["O", 0.9322, 0.8002, 0.9461], ["O", 0.9065, 0.3532, 0.8873], ["O", 0.6058, 0.0565, 0.7274], ["O", 0.8839, 0.6004, 0.7612], ["Ca", 0.451, 0.5934, 0.8234], ["Hf", 0.9416, 0.7526, 0.769], ["O", 0.1572, 0.0753, 0.876], ["O", 0.9776, 0.3738, 0.792], ["O", 0.7492, 0.5489, 0.8592], ["O", 0.842, 0.1724, 0.5197], ["Ca", 0.8768, 0.982, 0.9274], ["O", 0.0257, 0.785, 0.7138], ["Hf", 0.6241, 0.1629, 0.7775], ["O", 0.5397, 0.2905, 0.7993], ["O", 0.1099, 0.6098, 0.9718], ["Ca", 0.5902, 0.9815, 0.9276], ["O", 0.3316, 0.1002, 0.7151], ["O", 0.8252, 0.69, 0.499], ["O", 0.3372, 0.93, 0.7723], ["Hf", 0.113, 0.6696, 0.5832], ["O", 0.6231, 0.1291, 0.9758], ["O", 0.6159, 0.9166, 0.499], ["Hf", 0.2498, 0.1392, 0.6023], ["Ca", 0.1118, 0.531, 0.9088], ["O", 0.1348, 0.9735, 0.7156], ["Ca", 0.9571, 0.2526, 0.6566], ["Ca", 0.4217, 0.918, 0.7124], ["Ca", 0.2817, 0.1219, 0.7796], ["O", 0.1067, 0.0973, 0.7884], ["O", 0.8559, 0.3106, 0.7091], ["Hf", 0.81, 0.9756, 0.618], ["O", 0.9304, 0.9353, 0.6595], ["O", 0.4358, 0.7702, 0.5721], ["O", 0.7487, 0.8248, 0.6261], ["O", 0.2111, 0.2859, 0.7057], ["O", 0.5869, 0.8184, 0.7284], ["Ca", 0.6498, 0.3972, 0.8417], ["O", 0.4294, 0.3254, 0.9683], ["O", 0.9883, 0.7285, 0.5498], ["Ca", 0.2272, 0.4361, 0.5442], ["O", 0.2991, 0.5215, 0.6942], ["O", 0.3575, 0.8667, 0.9697], ["O", 0.7354, 0.3969, 0.5258], ["Ca", 0.0531, 0.9423, 0.5463], ["O", 0.2691, 0.4582, 0.9421], ["Ca", 0.7489, 0.2162, 0.9301], ["Ca", 0.478, 0.1822, 0.6925], ["Ca", 0.7913, 0.0367, 0.8395], ["Hf", 0.5141, 0.0731, 0.5945], ["Hf", 0.4533, 0.3336, 0.5975], ["Ca", 0.5227, 0.4515, 0.9269], ["Hf", 0.9623, 0.9658, 0.7182], ["Ca", 0.5663, 0.8026, 0.6264], ["O", 0.5906, 0.5194, 0.7088], ["Hf", 0.0174, 0.2329, 0.8879], ["O", 0.0438, 0.5931, 0.4813], ["O", 0.4349, 0.3611, 0.7091], ["O", 0.0342, 0.4268, 0.6633], ["O", 0.8832, 0.9437, 0.5691], ["Ca", 0.5692, 0.4436, 0.5031], ["O", 0.7721, 0.7756, 0.886], ["Ca", 0.6969, 0.6508, 0.7411]]}, "definitions": "The barrier for holes is the channel's valence edge less the insulator's, and that for electrons is the insulator's conduction edge less the channel's. By our own rule, the glass's valence edge passes over one filled level for every 20 anions, which in oxides usually puts it 0.2 to 0.7 eV under the highest, and with nitrogen can put it further. Its conduction edge passes over up to as many empty levels that are spread over fewer than ten atoms.", "run_times": ["r²SCAN and HSE06 on the channel's crystal in our DFT code (8 atoms): 52 s on 16 vCPUs (AMD EPYC).", "melt, quench and vibrations of the glass with PET-MAD, 6 runs (108 atoms): 1,564 to 2,542 s each on 4 vCPUs (AMD EPYC).", "r²SCAN relaxation of the glass in our DFT code, 6 runs (108 atoms): 190 to 633 s each on 16 vCPUs (AMD EPYC, Intel Xeon).", "levels of the glass in our DFT code, once with HSE06 and twice with dielectric-dependent PBE0, 6 runs (108 atoms): 453 to 905 s each on 16 vCPUs (AMD EPYC, Intel Xeon).", "melt and quench of the insulator on the channel with PET-MAD, 10 runs (256 atoms): 740 to 1,369 s each on 16 vCPUs (AMD EPYC, Intel Xeon).", "r²SCAN relaxation of the stack in our DFT code, 10 runs (256 atoms): 409 to 1,221 s each on 16 vCPUs (AMD EPYC, Intel Xeon)."]}